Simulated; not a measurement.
{"formula": "Rb6Au4F", "space_group": "P4/mnc", "property": "electric field gradients and quadrupole couplings", "method": {"name": "r²SCAN", "program": "dft", "known_error": "These runs use's own PAW data, which differ from the ground state's."}, "notes": ["The gradients are for atoms at rest. Vzz is the tensor's principal value of largest size. A coupling is the size of eQVzz/h, for the isotope's tabulated quadrupole moment Q (Stone, IAEA, INDC(NDS)-0833, 2021). A site's number counts its element's sites in the structure's order.", "Spin–orbit coupling is left out, which can move the gradients at and beside Au. In our tests it moved some heavy elements' by next to nothing, and Bi's in Bi₂Se₃ by over half."], "caution": "Some of these results are doubtful; see the notes after them.", "values": {"sites": {"Rb1": {"Vzz_1e21_V_per_m2": -0.04}, "Rb2": {"Vzz_1e21_V_per_m2": 1.98, "asymmetry": 0.01, "isotope": "87Rb", "quadrupole_coupling_size_MHz": 6.38, "highest_NQR_line_MHz": 3.19}, "Au": {"Vzz_1e21_V_per_m2": -16.2, "asymmetry": 0.56, "Vzz_axis": "at right angles to c (towards a neighbouring Au)", "isotope": "197Au", "quadrupole_coupling_size_MHz": 214, "highest_NQR_line_MHz": 113}, "F": {"Vzz_1e21_V_per_m2": -0.88, "asymmetry": 0.0}}}, "structure": {"cell": {"a": 8.788, "c": 10.109}, "sites": [["Rb", "4e", 0, 0, 0.2637], ["Rb", "8h", 0.1411, 0.299, 0], ["Au", "8g", 0.1149, 0.6149, 0.25], ["F", "2a", 0, 0, 0]], "relaxed_in": "r²SCAN", "starting_structure": "a calculated one from the Alexandria database"}, "ground_state": {"method": "r²SCAN", "program": "dft", "energy_above_hull_meV_per_atom": 11, "magnetic_order": "none"}, "notes_on_the_results": {"notes": ["By Löwdin's projections in the DFT code, Au's d orbitals hold 9.93 electrons, and dxy + dx²−y² − (dxz + dyz)/2 − dz² is +0.02, with z along the axis of Vzz. These counts move charge from anions to cations, so they compare only between sites with like neighbours, and to about 0.03 electron. A positive imbalance makes Vzz more positive, but uneven p orbitals, which aren't counted, often outweigh it.", "The gradient at Au is less sure than the known error says. Those of linear gold(I) were 11 to 38% too small, and those of square-planar gold(III) up to 1.9 mm/s off, most of all where the measured one is near zero.", "At Rb1, Rb2 and F, a coarser mesh of k-points may change the gradient by up to a quarter, or by 0.04 × 10²¹ V/m² where it is small.", "At Rb1 the asymmetry comes out as 0.00, and 87Rb's coupling and highest NQR line as 0.118 and 0.059 MHz. Only Vzz is given as a value, and it shows only that the gradient is near zero, since in a metal so small a one may be mostly the k-mesh's noise.", "The remaining notes are on the crystal's structure and ground state.", "The ground state's Fermi level lies about 0.8 eV above a gap of about 1.1 eV, with 2 electrons between them for every 22 atoms."]}, "run_times": {"this_property": ["r²SCAN single point with electric field gradients (22 atoms, 250 k-points): 59 s on 4 vCPUs (Intel Xeon).", "r²SCAN single point with electric field gradients on a coarser k-mesh as a check (22 atoms, 108 k-points): 33 s on 4 vCPUs (Intel Xeon).", "r²SCAN single point (22 atoms, 108 k-points): 14 s on 16 vCPUs (AMD EPYC).", "Together these used 9.9 vCPU-minutes."]}}